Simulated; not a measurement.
{"formula": "ScIrPdGa", "space_group": "I-4m2", "property": "Mössbauer parameters", "of": {"nucleus": "193Ir"}, "method": {"name": "r²SCAN", "program": "dft", "known_error": "These runs use's own PAW data, which differ from the ground state's."}, "notes": ["Spin–orbit coupling is left out, which can move the gradients at and beside Ir. In our tests it moved some heavy elements' by next to nothing, and Bi's in Bi₂Se₃ by over half."], "structure": {"cell": {"a": 4.188, "c": 7.033}, "sites": [["Sc", "2a", 0, 0, 0], ["Ir", "2c", 0, 0.5, 0.25], ["Pd", "2d", 0, 0.5, 0.75], ["Ga", "2b", 0, 0, 0.5]], "relaxed_in": "r²SCAN", "starting_structure": "a calculated one from the Alexandria database"}, "values": {"sites": {"Ir": {"isomer_shift_mm_per_s": 0.13, "quadrupole_splitting_mm_per_s": 1.13, "Vzz_1e21_V_per_m2": 7.34, "asymmetry": 0, "Vzz_axis": "along c"}}}, "ground_state": {"method": "r²SCAN", "program": "dft", "energy_above_hull_meV_per_atom": 21, "magnetic_order": "none"}, "notes_on_the_results": {"notes": ["The parameters are for atoms at rest. Velocities are for the γ ray of 73 keV. The splitting has the sign of eQVzz, for the ground level's tabulated quadrupole moment Q of +751 mb (Stone, IAEA, INDC(NDS)-0833, 2021).", "By Löwdin's projections in the DFT code, Ir's d orbitals hold 8.16 electrons, and dxy + dx²−y² − (dxz + dyz)/2 − dz² is 0.00, with z along the axis of Vzz. These counts move charge from anions to cations, so they compare only between sites with like neighbours, and to about 0.03 electron. A positive imbalance makes Vzz more positive, but uneven p orbitals, which aren't counted, often outweigh it.", "The isomer shift is against Ir metal, from the density at the nucleus by a straight line that is fitted to the measured shifts of 7 sites. So few sites make the known error itself unsure, and five of them are complex ions, which we calculated in salts of our own choice."]}, "run_times": {"this_property": ["r²SCAN single point with electric field gradients (4 atoms, 16,384 k-points): 3.8 min on 4 vCPUs (Intel Xeon).", "r²SCAN single point with electric field gradients on a coarser k-mesh as a check (4 atoms, 6,400 k-points): 35 s on 4 vCPUs (Intel Xeon).", "r²SCAN single point (4 atoms, 3,456 k-points): 28 s on 4 vCPUs (AMD EPYC).", "Together these used 19 vCPU-minutes."]}}